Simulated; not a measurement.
{"formula": "Nb2MoO8", "space_group": "P1", "property": "point defect", "of": {"defect": "F on O's site", "site": ["O", "1a", 0.9983, 0.5542, 0.0014]}, "method": {"name": "HSE06 supercell at one k-point, with the atoms held where r²SCAN left them after a search in PBEsol, and corrected for its size", "program": "VASP 6.6.1, with our DFT code for the band gap and the permittivities, and pydefect 0.10.1 for the correction"}, "notes": ["Only the nearest neighbours are listed, so longer bonds may be left out.", "In such a compound of Mo and Nb, HSE06's gap may be too wide as well as too narrow, and the levels' depths err with it.", "The remaining notes are on the crystal's structure and ground state.", "The gap in r²SCAN is typically 20 to 30% too narrow, by our tests."], "caution": "Some of these results are doubtful; see the notes after them.", "values": {"host_band_gap_eV": 3.29, "stable_charges": [1, 0], "further_charges_may_be_stable": true, "transition_levels": [{"charges": "+1/0", "above_valence_band_eV": null, "below_conduction_band_eV": null}]}, "structure": {"cell": {"a": 3.855, "b": 3.982, "c": 10.274, "alpha": 89.59, "beta": 79.19, "gamma": 89.85}, "sites": [["Nb", "1a", 0, 0, 0], ["Nb", "1a", 0.3686, 0.1323, 0.2625], ["Mo", "1a", 0.2764, 0.1532, 0.6317], ["O", "1a", 0.1059, 0.0658, 0.8135], ["O", "1a", 0.238, 0.5828, 0.6315], ["O", "1a", 0.2877, 0.0742, 0.4492], ["O", "1a", 0.3681, 0.5784, 0.2603], ["O", "1a", 0.4761, 0.0607, 0.0486], ["O", "1a", 0.7226, 0.0939, 0.6315], ["O", "1a", 0.8936, 0.072, 0.2135], ["O", "1a", 0.9983, 0.5542, 0.0014]], "relaxed_in": "r²SCAN", "starting_structure": "a calculated one from the Alexandria database"}, "ground_state": {"method": "r²SCAN", "program": "our DFT code", "energy_above_hull_meV_per_atom": 14, "magnetic_order": "none"}, "notes_on_the_results": {"notes": ["Charges from +1 to −1 were calculated, in a supercell of 88 atoms whose images lie 11.1 Å apart. There, at one mean-value k-point, away from Γ, VASP relaxed twelve defect structures with PBEsol, and then, with r²SCAN, the best at each charge that the defect held. A relaxation stops, often at its first step in the second functional, once it is predicted to gain under 4 meV more in the first or 8 meV in the second, and that gain is counted. One that runs out of steps may have up to 50 meV left. The size correction (after Kumagai and Oba) uses a static permittivity of 11 to 36 by axis. Of three sites it is on the one that is lowest at a charge of +1, by 0.74 and 0.99 eV in PBEsol. Its other charges were started only there, and on another site its levels may differ. Of the eight sites that O has, only three were calculated.", "VASP then ran HSE06 on two of the defect's structures and on the perfect cell, with the atoms held. Those are the states that were stable in r²SCAN or might become so, and the hybrid hasn't tested any other charge. The valence-band top is the perfect cell's highest level, moved by r²SCAN's step from its k-point to the true top, and the gap of 3.3 eV is HSE06's by our DFT code.", "As the Fermi level rises through the gap, the defect's charge goes from +1 to 0. (+1/0) isn't settled: at a charge of 0, the study in r²SCAN, with self-interaction taken out, traps its electron, and the hybrid binds it less than that study does, and by under 0.6 eV if at all, on a structure from that study. It isn't known whether the defect can turn negative.", "Counting from the valence-band top, the study from r²SCAN's energies, in the same gap, has (+1/0) at 2.86 eV. That study's energy at a charge of 0 isn't plain r²SCAN's, whose self-interaction tends to spread a carrier. The trapped electron's energy is taken from its orbital, as calculated in the same structure without that carrier. Not all of that study's levels are settled.", "At a charge of +1, it has 2 Nb at 2.06 to 2.26 Å, where O had 2 Nb at 1.78 to 2.21 Å.", "At a charge of +1, HSE06 leaves a force of 0.8 eV/Å, net of any in the perfect cell, on an atom, so that state might gain up to some tenths of an eV by relaxing. With self-interaction taken out, the study in r²SCAN traps an electron 0.43 eV from the conduction-band bottom, at a charge of 0. Methods can differ by half an eV or more on such a carrier, even on one structure.", "At a charge of −1 the extra electrons spread widely from each of the search's usual starting structures that settled in PBEsol, whose conduction band lies too low. So four distorted starting structures were relaxed again at a k-point where that band lies 0.18 eV higher. None gave a settled structure with those electrons localised in the gap. A DX centre isn't ruled out.", "These further numbers aren't settled. A state at a charge of 0 isn't counted, since a carrier is bound less than in r²SCAN with its self-interaction taken out. If it is counted, then by HSE06's own states, at +1 and 0, (+1/0) lies 0.16 eV below the conduction-band bottom.", "No starting structure put a second electron into the first one's distortion, so a state with two may lie lower than any here, which would deepen its level or add one."], "on_the_method": {"known_error": "Twenty donors' levels were 0.13 eV from measured ones on average, but the eight deeper than 0.1 eV were 0.3 off and the worst 1.2."}}, "run_times": {"this_property": ["Our DFT code, r²SCAN single point (11 atoms, 60 k-points): 9 s on 4 vCPUs (AMD EPYC).", "Our DFT code, HSE06 single point with band energies (11 atoms, 60 k-points, bands at 4 k-points): 82 s on 16 vCPUs (AMD EPYC).", "Our DFT code, r²SCAN single point with band energies (11 atoms, 128 k-points, bands at 4 k-points): 18 s on 4 vCPUs (AMD EPYC).", "Our DFT code, r²SCAN DFPT Γ-point phonons, permittivity and Born charges with their ground state (11 atoms, 112 k-points, further k-points of its own for the field's response): 43 s on 16 vCPUs (AMD EPYC).", "pydefect, finite-size charge corrections, 18 runs: 2 to 5 s each on 4 vCPUs (AMD EPYC), summing to 57 s.", "Its runs, timed or not, include those on the perfect crystal, and the semilocal search for the defect's structures."]}}